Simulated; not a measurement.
{"material": "amorphous Ho₀.₉Ti₀.₁O₁.₅₅ on Ge", "family": "amorphous insulators on silicon, germanium and other cubic channels", "design": {"channel": "Ge", "host": "Ho", "guest": "Ti", "share": 0.1, "nitrogen": 0}, "what": "one periodic stack of amorphous Ho₀.₉Ti₀.₁O₁.₅₅ and Ge(001), with two interfaces", "formula": "Ho42Ti5Ge88O89", "method": "A stack is periodic, with two abrupt interfaces on Ge(001), and has no native oxide, interlayer, hydrogen or fixed charge. The insulator has just enough extra anions to take the electrons of the faces' cut bonds. The insulator was melted and quenched between the faces by the learned potential PET-MAD, with every mass set to 25 u, under restraints that keep the channel whole, its back bonds free of anions, the anions apart and the film unpolarised. Then r²SCAN relaxed it for up to about eight steps at one k-point, with the channel's inner planes held, and lined up the two sides by the potentials at their atoms. The insulator's edges are medians over 6 cells of the glass alone, which PET-MAD quenched and r²SCAN relaxed. They are from PBE0 with 1/ε∞ of exact exchange, in one snapshot of PET-MAD's zero-point and 300 K vibrations. The channel's edges are HSE06's at r²SCAN's lattice, with the valence edge raised as spin–orbit coupling raises r²SCAN's. The code is our DFT code, but for the channel's lattice and spin–orbit shift and the glass's ε∞, which are VASP's.", "check_against_measurements": {"summary": "This method failed its check, against internal photoemission from one group on 12 channels and photoemission from seven groups on silicon. Between channels, a change in the insulator's conduction edge over the channel's valence edge was 0.68 eV off (root mean square), where 0.5 was allowed and predicting no change gives 0.70. A change of insulator was 0.69 eV off for electrons, against 0.64, and 0.87 for holes, against 0.92. Without silica, both were about twice as far off as predicting no change. Against internal photoemission, the conduction edges of insulators other than silica lay 0.5 eV too low on silicon, on average, and 0.5 eV too high on germanium. Barriers for holes were 0.7 eV too high on average, and Al₂O₃'s and HfO₂'s on silicon 0.9 to 2.3 eV too high. Nine of the alloy channels weren't compared, SiGe among them. The channel's gap, which the barrier for electrons subtracts, is unchecked, as are the density, the permittivity and the bonds.", "properties": {}}, "known_limit": "Where our DFT code holds a lanthanide's 4f shell in the core, it uses pslibrary's PAW files with an added f projector. That projector was set by agreement with VASP, so a repeat in VASP isn't wholly independent.", "caveats": ["The potential feels no long-range field, and it sets where the ions near the interface end up, and so the interface's dipole. Melting eight pairs again in r²SCAN moved their mean barriers by up to 0.7 eV, and the standard errors leave that out.", "A stack has a gap if r²SCAN gives it over 0.3 eV at its one k-point. The others are averaged in, and the mean is unsound if they are the majority.", "The learned potential treated Ho as Y. DFT has Ho with its 4f shell in the core, so the edges leave out any 4f levels.", "By our own rule, a cell is partly crystallised if its cations' strongest Bragg peak is over half a perfect crystal's. Glassy ones have 0.15 to 0.4 of it, and some lie between.", "The hybrid's gaps of these glasses can miss those of real films by about 2 eV either way. Silica's is 9.9 eV against a measured 8.9 (Afanas'ev and Stesmans, 2000)."], "this_stack": {"electron_barrier_ev": 2.857, "hole_barrier_ev": 2.283, "r2scan_gap_at_one_k_point_ev": 0.822}, "mean_of_all_stacks": {"electron_barrier_ev": 2.555, "hole_barrier_ev": 2.584, "percent_with_a_gap": 90.0}, "partly_crystallised": false, "strongest_bragg_peak_of_the_cations": 0.231, "mean_atom_of_the_channel_faces": {"bonds_to_insulator_anions": 2.0, "bonds_to_insulator_cations": 0.0, "bonds_along_the_face": 0.0, "share_with_under_four_bonds": 0.0}, "largest_force_left_ev_angstrom": 0.149, "quench_ps": 14.1, "structure_from_learned_potential": {"lattice_angstrom": [[11.361, 0.0, 0.0], [0.0, 11.361, 0.0], [0.0, 0.0, 32.502]], "sites_fractional": [["Ge", 0.0176, 0.0263, 0.4379], ["Ge", 0.2412, 0.2276, 0.443], ["Ge", 0.0372, 0.5076, 0.4397], ["Ge", 0.2195, 0.754, 0.4353], ["Ge", 0.5449, 0.9947, 0.4478], ["Ge", 0.7353, 0.2268, 0.4456], ["Ge", 0.5044, 0.5322, 0.4333], ["Ge", 0.7528, 0.7359, 0.43], ["Ge", 0.1384, 0.3667, 0.3946], ["Ge", 0.3906, 0.1131, 0.403], ["Ge", 0.1123, 0.8841, 0.3908], ["Ge", 0.3661, 0.6421, 0.3915], ["Ge", 0.6206, 0.3689, 0.4006], ["Ge", 0.8749, 0.1373, 0.3951], ["Ge", 0.6369, 0.8798, 0.3913], ["Ge", 0.8908, 0.6112, 0.3939], ["Ge", 0.0027, 0.2544, 0.3504], ["Ge", 0.2565, 0.0028, 0.3525], ["Ge", 0.9975, 0.7482, 0.3489], ["Ge", 0.2517, 0.5017, 0.3502], ["Ge", 0.4984, 0.2466, 0.3539], ["Ge", 0.7581, 0.0076, 0.3496], ["Ge", 0.5028, 0.7573, 0.3494], ["Ge", 0.7493, 0.4924, 0.3529], ["Ge", 0.125, 0.125, 0.3058], ["Ge", 0.375, 0.375, 0.3058], ["Ge", 0.125, 0.625, 0.3058], ["Ge", 0.375, 0.875, 0.3058], ["Ge", 0.625, 0.125, 0.3058], ["Ge", 0.875, 0.375, 0.3058], ["Ge", 0.625, 0.625, 0.3058], ["Ge", 0.875, 0.875, 0.3058], ["Ge", 0.0, 0.0, 0.2622], ["Ge", 0.25, 0.25, 0.2622], ["Ge", 0.0, 0.5, 0.2622], ["Ge", 0.25, 0.75, 0.2622], ["Ge", 0.5, 0.0, 0.2622], ["Ge", 0.75, 0.25, 0.2622], ["Ge", 0.5, 0.5, 0.2622], ["Ge", 0.75, 0.75, 0.2622], ["Ge", 0.125, 0.375, 0.2185], ["Ge", 0.375, 0.125, 0.2185], ["Ge", 0.125, 0.875, 0.2185], ["Ge", 0.375, 0.625, 0.2185], ["Ge", 0.625, 0.375, 0.2185], ["Ge", 0.875, 0.125, 0.2185], ["Ge", 0.625, 0.875, 0.2185], ["Ge", 0.875, 0.625, 0.2185], ["Ge", 0.0, 0.25, 0.1748], ["Ge", 0.25, 0.0, 0.1748], ["Ge", 0.0, 0.75, 0.1748], ["Ge", 0.25, 0.5, 0.1748], ["Ge", 0.5, 0.25, 0.1748], ["Ge", 0.75, 0.0, 0.1748], ["Ge", 0.5, 0.75, 0.1748], ["Ge", 0.75, 0.5, 0.1748], ["Ge", 0.125, 0.125, 0.1311], ["Ge", 0.375, 0.375, 0.1311], ["Ge", 0.125, 0.625, 0.1311], ["Ge", 0.375, 0.875, 0.1311], ["Ge", 0.625, 0.125, 0.1311], ["Ge", 0.875, 0.375, 0.1311], ["Ge", 0.625, 0.625, 0.1311], ["Ge", 0.875, 0.875, 0.1311], ["Ge", 0.0023, 0.0008, 0.0826], ["Ge", 0.2507, 0.2529, 0.0856], ["Ge", 0.0005, 0.5021, 0.0896], ["Ge", 0.2449, 0.7576, 0.0872], ["Ge", 0.4961, 0.004, 0.0872], ["Ge", 0.7593, 0.2424, 0.087], ["Ge", 0.5016, 0.5001, 0.0859], ["Ge", 0.7506, 0.7502, 0.0867], ["Ge", 0.127, 0.3879, 0.045], ["Ge", 0.378, 0.1323, 0.0409], ["Ge", 0.1295, 0.8783, 0.0371], ["Ge", 0.3728, 0.6357, 0.0456], ["Ge", 0.638, 0.3714, 0.0462], ["Ge", 0.8827, 0.1292, 0.0356], ["Ge", 0.6208, 0.876, 0.0452], ["Ge", 0.887, 0.6298, 0.0458], ["Ge", 0.9911, 0.2957, 0.9967], ["Ge", 0.2701, 0.9993, 0.9939], ["Ge", 0.0162, 0.7305, 0.9955], ["Ge", 0.2374, 0.53, 0.0018], ["Ge", 0.5359, 0.2345, 0.0002], ["Ge", 0.7312, 0.0046, 0.9983], ["Ge", 0.4755, 0.7749, 0.9995], ["Ge", 0.7727, 0.4925, 0.0052], ["Ho", 0.3103, 0.1415, 0.7962], ["Ho", 0.8605, 0.5131, 0.5351], ["O", 0.801, 0.3245, 0.8846], ["O", 0.5486, 0.033, 0.5962], ["O", 0.0327, 0.0259, 0.7205], ["O", 0.3956, 0.9062, 0.979], ["Ho", 0.6711, 0.0019, 0.8295], ["Ho", 0.1356, 0.9815, 0.5302], ["O", 0.302, 0.2348, 0.8555], ["Ho", 0.957, 0.4159, 0.903], ["Ho", 0.6396, 0.2389, 0.9002], ["O", 0.8566, 0.5772, 0.8867], ["Ho", 0.5945, 0.7071, 0.5044], ["Ho", 0.1721, 0.6667, 0.526], ["O", 0.8623, 0.5717, 0.6964], ["O", 0.2164, 0.2357, 0.7457], ["O", 0.99, 0.6601, 0.5369], ["O", 0.1984, 0.294, 0.594], ["O", 0.7255, 0.5598, 0.7791], ["Ho", 0.5833, 0.2184, 0.7733], ["O", 0.3194, 0.9511, 0.6354], ["O", 0.2791, 0.0683, 0.5621], ["Ho", 0.0007, 0.9148, 0.7783], ["Ho", 0.1021, 0.3301, 0.5344], ["Ho", 0.7448, 0.7236, 0.6878], ["O", 0.6629, 0.0919, 0.4657], ["O", 0.7671, 0.7691, 0.4817], ["O", 0.913, 0.8262, 0.7216], ["Ho", 0.5155, 0.5091, 0.9332], ["O", 0.0573, 0.4653, 0.7428], ["Ho", 0.4843, 0.7094, 0.8576], ["Ho", 0.718, 0.4905, 0.8477], ["O", 0.4857, 0.0526, 0.795], ["Ho", 0.8352, 0.082, 0.5239], ["Ti", 0.5787, 0.6312, 0.7712], ["O", 0.9989, 0.4468, 0.4875], ["O", 0.5295, 0.5544, 0.8186], ["O", 0.5247, 0.3142, 0.9545], ["O", 0.2716, 0.69, 0.634], ["Ho", 0.3912, 0.4136, 0.8401], ["O", 0.4184, 0.3122, 0.7811], ["Ho", 0.4052, 0.409, 0.5281], ["O", 0.3177, 0.499, 0.958], ["O", 0.0732, 0.8807, 0.587], ["O", 0.5424, 0.7571, 0.5658], ["O", 0.4533, 0.5532, 0.4844], ["Ho", 0.5585, 0.4322, 0.6813], ["Ho", 0.0657, 0.6331, 0.7051], ["O", 0.2888, 0.7559, 0.8564], ["O", 0.8796, 0.4004, 0.9775], ["Ti", 0.2175, 0.8348, 0.6167], ["O", 0.4081, 0.1946, 0.6288], ["Ho", 0.0681, 0.5406, 0.8107], ["O", 0.6203, 0.6413, 0.4364], ["O", 0.692, 0.1996, 0.8268], ["O", 0.903, 0.2386, 0.7543], ["Ho", 0.2373, 0.9866, 0.7038], ["O", 0.146, 0.1315, 0.6524], ["O", 0.8163, 0.6101, 0.5974], ["Ti", 0.9643, 0.9188, 0.6799], ["O", 0.2601, 0.3045, 0.4896], ["O", 0.0326, 0.2392, 0.8688], ["O", 0.6243, 0.1134, 0.9768], ["O", 0.4183, 0.0709, 0.7064], ["O", 0.919, 0.2975, 0.6687], ["Ho", 0.5992, 0.245, 0.5931], ["O", 0.1105, 0.8484, 0.6697], ["O", 0.5561, 0.3863, 0.8768], ["O", 0.7987, 0.9231, 0.5606], ["O", 0.0715, 0.7277, 0.7862], ["Ho", 0.2558, 0.4832, 0.6191], ["O", 0.3605, 0.4564, 0.6767], ["O", 0.6801, 0.0611, 0.7489], ["O", 0.5129, 0.7324, 0.9489], ["Ho", 0.8895, 0.2194, 0.8252], ["O", 0.6253, 0.1566, 0.6601], ["Ho", 0.7765, 0.1676, 0.7043], ["O", 0.6785, 0.3328, 0.7259], ["O", 0.1082, 0.5145, 0.8773], ["O", 0.2547, 0.5058, 0.8034], ["Ho", 0.2858, 0.4323, 0.7428], ["O", 0.4774, 0.7676, 0.7926], ["Ho", 0.1794, 0.2037, 0.9048], ["Ho", 0.8942, 0.4709, 0.6371], ["Ho", 0.3942, 0.6754, 0.6882], ["Ho", 0.2717, 0.7683, 0.7855], ["O", 0.3561, 0.8399, 0.7218], ["Ho", 0.9614, 0.192, 0.612], ["Ho", 0.6062, 0.5822, 0.5947], ["O", 0.6438, 0.7639, 0.7404], ["O", 0.6261, 0.6093, 0.8903], ["Ho", 0.7278, 0.9857, 0.6187], ["O", 0.2461, 0.6297, 0.7283], ["O", 0.2164, 0.4937, 0.5481], ["O", 0.0718, 0.3021, 0.9507], ["O", 0.9363, 0.7559, 0.9521], ["O", 0.1387, 0.1137, 0.4605], ["O", 0.6315, 0.8447, 0.8739], ["O", 0.5872, 0.9246, 0.6705], ["Ho", 0.9061, 0.7798, 0.58], ["O", 0.2022, 0.961, 0.7776], ["O", 0.9033, 0.4243, 0.8146], ["Ho", 0.528, 0.9236, 0.7414], ["O", 0.4907, 0.5499, 0.7347], ["O", 0.6931, 0.5691, 0.9683], ["O", 0.1372, 0.6358, 0.9765], ["O", 0.6703, 0.4068, 0.6264], ["O", 0.4393, 0.4805, 0.5893], ["O", 0.386, 0.5572, 0.887], ["Ho", 0.5543, 0.9361, 0.9261], ["Ho", 0.2251, 0.6329, 0.9045], ["O", 0.8737, 0.0119, 0.818], ["O", 0.5864, 0.6246, 0.6624], ["Ti", 0.2641, 0.154, 0.6109], ["O", 0.5082, 0.9098, 0.4915], ["O", 0.7815, 0.1561, 0.5851], ["O", 0.0777, 0.5304, 0.6487], ["O", 0.8808, 0.0563, 0.6581], ["O", 0.5276, 0.277, 0.5356], ["O", 0.8487, 0.8356, 0.6439], ["O", 0.5755, 0.0705, 0.8842], ["O", 0.6759, 0.5539, 0.531], ["O", 0.0212, 0.138, 0.5488], ["O", 0.9481, 0.3788, 0.5766], ["Ti", 0.4962, 0.057, 0.6568], ["Ho", 0.7617, 0.7082, 0.9211], ["O", 0.1413, 0.6224, 0.456], ["Ho", 0.0567, 0.228, 0.7133], ["O", 0.2244, 0.8242, 0.4836], ["Ho", 0.85, 0.436, 0.7484], ["O", 0.2255, 0.0616, 0.9481], ["O", 0.2728, 0.8145, 0.5627], ["Ho", 0.4414, 0.9207, 0.5584], ["O", 0.7285, 0.9144, 0.954], ["O", 0.8157, 0.2562, 0.4896], ["O", 0.9696, 0.974, 0.486]]}, "structure_after_r2scan": {"lattice_angstrom": [[11.361, 0.0, 0.0], [0.0, 11.361, 0.0], [0.0, 0.0, 32.502]], "sites_fractional": [["Ge", 0.008, 0.0223, 0.435], ["Ge", 0.2307, 0.2218, 0.4416], ["Ge", 0.0294, 0.4992, 0.4397], ["Ge", 0.206, 0.7465, 0.4374], ["Ge", 0.5394, 0.9894, 0.4466], ["Ge", 0.7266, 0.2261, 0.4461], ["Ge", 0.4995, 0.5266, 0.4314], ["Ge", 0.745, 0.7315, 0.4307], ["Ge", 0.1337, 0.3644, 0.3938], ["Ge", 0.3861, 0.1111, 0.4036], ["Ge", 0.1091, 0.8791, 0.3905], ["Ge", 0.3602, 0.6398, 0.3926], ["Ge", 0.6148, 0.3654, 0.3994], ["Ge", 0.8678, 0.1387, 0.3949], ["Ge", 0.6343, 0.8754, 0.3912], ["Ge", 0.8858, 0.6093, 0.3953], ["Ge", 0.9991, 0.2523, 0.3495], ["Ge", 0.2541, 0.0001, 0.3523], ["Ge", 0.9938, 0.744, 0.3487], ["Ge", 0.249, 0.5, 0.3497], ["Ge", 0.4948, 0.2424, 0.3527], ["Ge", 0.7546, 0.0053, 0.3493], ["Ge", 0.4993, 0.7537, 0.3494], ["Ge", 0.7473, 0.4915, 0.3526], ["Ge", 0.125, 0.125, 0.3058], ["Ge", 0.375, 0.375, 0.3058], ["Ge", 0.125, 0.625, 0.3058], ["Ge", 0.375, 0.875, 0.3058], ["Ge", 0.625, 0.125, 0.3058], ["Ge", 0.875, 0.375, 0.3058], ["Ge", 0.625, 0.625, 0.3058], ["Ge", 0.875, 0.875, 0.3058], ["Ge", 0.0, 0.0, 0.2622], ["Ge", 0.25, 0.25, 0.2622], ["Ge", 0.0, 0.5, 0.2622], ["Ge", 0.25, 0.75, 0.2622], ["Ge", 0.5, 0.0, 0.2622], ["Ge", 0.75, 0.25, 0.2622], ["Ge", 0.5, 0.5, 0.2622], ["Ge", 0.75, 0.75, 0.2622], ["Ge", 0.125, 0.375, 0.2185], ["Ge", 0.375, 0.125, 0.2185], ["Ge", 0.125, 0.875, 0.2185], ["Ge", 0.375, 0.625, 0.2185], ["Ge", 0.625, 0.375, 0.2185], ["Ge", 0.875, 0.125, 0.2185], ["Ge", 0.625, 0.875, 0.2185], ["Ge", 0.875, 0.625, 0.2185], ["Ge", 0.0, 0.25, 0.1748], ["Ge", 0.25, 0.0, 0.1748], ["Ge", 0.0, 0.75, 0.1748], ["Ge", 0.25, 0.5, 0.1748], ["Ge", 0.5, 0.25, 0.1748], ["Ge", 0.75, 0.0, 0.1748], ["Ge", 0.5, 0.75, 0.1748], ["Ge", 0.75, 0.5, 0.1748], ["Ge", 0.125, 0.125, 0.1311], ["Ge", 0.375, 0.375, 0.1311], ["Ge", 0.125, 0.625, 0.1311], ["Ge", 0.375, 0.875, 0.1311], ["Ge", 0.625, 0.125, 0.1311], ["Ge", 0.875, 0.375, 0.1311], ["Ge", 0.625, 0.625, 0.1311], ["Ge", 0.875, 0.875, 0.1311], ["Ge", 0.0025, 0.9995, 0.0825], ["Ge", 0.2514, 0.251, 0.0853], ["Ge", 0.0009, 0.5002, 0.0889], ["Ge", 0.2442, 0.7574, 0.0867], ["Ge", 0.4968, 0.0019, 0.0867], ["Ge", 0.7582, 0.2423, 0.0867], ["Ge", 0.5022, 0.4989, 0.0862], ["Ge", 0.7508, 0.7487, 0.0867], ["Ge", 0.1267, 0.3842, 0.0434], ["Ge", 0.3757, 0.1269, 0.0395], ["Ge", 0.1244, 0.8729, 0.0352], ["Ge", 0.372, 0.6324, 0.0456], ["Ge", 0.6339, 0.3679, 0.0451], ["Ge", 0.8802, 0.126, 0.035], ["Ge", 0.6191, 0.8713, 0.0443], ["Ge", 0.8807, 0.6227, 0.0444], ["Ge", 0.9893, 0.2912, 0.9953], ["Ge", 0.269, 0.9919, 0.9923], ["Ge", 0.009, 0.7203, 0.9934], ["Ge", 0.2362, 0.5291, 0.0012], ["Ge", 0.5336, 0.2283, 0.9991], ["Ge", 0.7275, 0.0004, 0.9977], ["Ge", 0.4735, 0.7692, 0.9985], ["Ge", 0.7684, 0.484, 0.0027], ["Ho", 0.2934, 0.1276, 0.7917], ["Ho", 0.8403, 0.4805, 0.5333], ["O", 0.7837, 0.3095, 0.8813], ["O", 0.5334, 0.0111, 0.5937], ["O", 0.0233, 0.001, 0.7171], ["O", 0.3938, 0.8978, 0.9767], ["Ho", 0.658, 0.9839, 0.8268], ["Ho", 0.1121, 0.9686, 0.527], ["O", 0.2815, 0.2194, 0.8508], ["Ho", 0.9428, 0.3941, 0.8998], ["Ho", 0.6256, 0.2234, 0.8974], ["O", 0.8443, 0.5568, 0.8816], ["Ho", 0.585, 0.6911, 0.5036], ["Ho", 0.1389, 0.6644, 0.5286], ["O", 0.8457, 0.5531, 0.6947], ["O", 0.1918, 0.2208, 0.7427], ["O", 0.955, 0.6313, 0.5321], ["O", 0.2043, 0.2866, 0.5875], ["O", 0.7092, 0.5349, 0.7766], ["Ho", 0.5663, 0.1992, 0.7715], ["O", 0.3122, 0.9222, 0.6353], ["O", 0.257, 0.0411, 0.5617], ["Ho", 0.9881, 0.8936, 0.7746], ["Ho", 0.0903, 0.3227, 0.5332], ["Ho", 0.7281, 0.7034, 0.6841], ["O", 0.6572, 0.0874, 0.4646], ["O", 0.751, 0.766, 0.4825], ["O", 0.9075, 0.7994, 0.7178], ["Ho", 0.506, 0.4921, 0.9299], ["O", 0.0377, 0.4565, 0.743], ["Ho", 0.4712, 0.6921, 0.855], ["Ho", 0.7029, 0.47, 0.8447], ["O", 0.4684, 0.0378, 0.7922], ["Ho", 0.8194, 0.0722, 0.5221], ["Ti", 0.5653, 0.6135, 0.769], ["O", 0.9855, 0.4273, 0.4849], ["O", 0.5127, 0.5383, 0.8165], ["O", 0.5195, 0.3031, 0.9524], ["O", 0.2593, 0.6696, 0.6343], ["Ho", 0.3753, 0.3977, 0.8364], ["O", 0.3992, 0.2937, 0.7772], ["Ho", 0.3834, 0.4046, 0.5267], ["O", 0.3145, 0.4955, 0.9571], ["O", 0.0654, 0.8242, 0.5725], ["O", 0.5431, 0.7469, 0.5646], ["O", 0.4483, 0.5399, 0.4826], ["Ho", 0.5407, 0.4149, 0.6805], ["Ho", 0.0453, 0.6188, 0.7071], ["O", 0.2744, 0.7312, 0.8533], ["O", 0.8768, 0.3925, 0.9756], ["Ti", 0.213, 0.809, 0.6129], ["O", 0.3922, 0.1691, 0.6271], ["Ho", 0.0512, 0.5224, 0.8095], ["O", 0.6153, 0.6344, 0.435], ["O", 0.6777, 0.1808, 0.8239], ["O", 0.8869, 0.2166, 0.7511], ["Ho", 0.2257, 0.9573, 0.7008], ["O", 0.1237, 0.1229, 0.6458], ["O", 0.7989, 0.5852, 0.5973], ["Ti", 0.9486, 0.898, 0.6758], ["O", 0.2439, 0.2996, 0.4881], ["O", 0.0119, 0.2199, 0.8674], ["O", 0.6207, 0.1075, 0.9764], ["O", 0.4007, 0.0442, 0.7042], ["O", 0.9006, 0.2829, 0.6672], ["Ho", 0.5738, 0.2205, 0.5918], ["O", 0.0935, 0.8389, 0.6611], ["O", 0.5397, 0.3677, 0.8731], ["O", 0.7927, 0.9151, 0.5589], ["O", 0.0573, 0.7076, 0.7828], ["Ho", 0.2427, 0.4729, 0.6169], ["O", 0.3453, 0.4407, 0.6748], ["O", 0.661, 0.0429, 0.7463], ["O", 0.516, 0.7214, 0.949], ["Ho", 0.8731, 0.2001, 0.8217], ["O", 0.6106, 0.1264, 0.6571], ["Ho", 0.755, 0.1505, 0.7017], ["O", 0.6605, 0.3113, 0.7236], ["O", 0.0963, 0.4928, 0.8757], ["O", 0.237, 0.4882, 0.8005], ["Ho", 0.2621, 0.4142, 0.7398], ["O", 0.4659, 0.7529, 0.791], ["Ho", 0.1635, 0.1863, 0.9013], ["Ho", 0.8925, 0.4584, 0.6366], ["Ho", 0.3801, 0.6543, 0.6872], ["Ho", 0.2572, 0.7461, 0.7829], ["O", 0.341, 0.8168, 0.7211], ["Ho", 0.9361, 0.1783, 0.6096], ["Ho", 0.59, 0.5624, 0.5933], ["O", 0.6288, 0.744, 0.7372], ["O", 0.6132, 0.5909, 0.8871], ["Ho", 0.7122, 0.9687, 0.6165], ["O", 0.2292, 0.6118, 0.7263], ["O", 0.1895, 0.4893, 0.5471], ["O", 0.0623, 0.2875, 0.9478], ["O", 0.9258, 0.7314, 0.9497], ["O", 0.1287, 0.1071, 0.4585], ["O", 0.6241, 0.8252, 0.8725], ["O", 0.5718, 0.8977, 0.6682], ["Ho", 0.8798, 0.7553, 0.5747], ["O", 0.1865, 0.9376, 0.7743], ["O", 0.8889, 0.4018, 0.8117], ["Ho", 0.5128, 0.9042, 0.7396], ["O", 0.4738, 0.5342, 0.7333], ["O", 0.6891, 0.549, 0.9631], ["O", 0.1344, 0.6305, 0.9751], ["O", 0.6307, 0.3836, 0.6232], ["O", 0.4146, 0.4858, 0.5852], ["O", 0.3741, 0.5381, 0.8843], ["Ho", 0.5591, 0.9185, 0.9253], ["Ho", 0.2139, 0.6116, 0.9023], ["O", 0.8583, 0.9925, 0.8136], ["O", 0.572, 0.6032, 0.6609], ["Ti", 0.2471, 0.1423, 0.6069], ["O", 0.4971, 0.9037, 0.4895], ["O", 0.7605, 0.1415, 0.5831], ["O", 0.0663, 0.5185, 0.6491], ["O", 0.8647, 0.0393, 0.6566], ["O", 0.4982, 0.2681, 0.5363], ["O", 0.8325, 0.8168, 0.6402], ["O", 0.5716, 0.0513, 0.8824], ["O", 0.6629, 0.5399, 0.5297], ["O", 0.0031, 0.1233, 0.5479], ["O", 0.9373, 0.3592, 0.5768], ["Ti", 0.4786, 0.0271, 0.654], ["Ho", 0.7534, 0.6858, 0.9166], ["O", 0.1298, 0.615, 0.4577], ["Ho", 0.037, 0.1948, 0.7088], ["O", 0.1991, 0.8195, 0.4854], ["Ho", 0.8367, 0.4141, 0.7457], ["O", 0.2205, 0.0534, 0.9466], ["O", 0.28, 0.782, 0.5629], ["Ho", 0.4305, 0.9005, 0.5552], ["O", 0.7312, 0.9127, 0.953], ["O", 0.7948, 0.2591, 0.4925], ["O", 0.9526, 0.9719, 0.4823]]}, "definitions": "The barrier for holes is the channel's valence edge less the insulator's, and that for electrons is the insulator's conduction edge less the channel's. By our own rule, the glass's valence edge passes over one filled level for every 20 anions, which in oxides usually puts it 0.2 to 0.7 eV under the highest, and with nitrogen can put it further. Its conduction edge passes over up to as many empty levels that are spread over fewer than ten atoms.", "run_times": ["r²SCAN and HSE06 on the channel's crystal in our DFT code (8 atoms): 44 s on 16 vCPUs (Intel Xeon).", "melt, quench and vibrations of the glass with PET-MAD, 6 runs (102 atoms): 1,034 to 1,215 s each on 4 vCPUs (Intel Xeon).", "r²SCAN relaxation of the glass in our DFT code, 6 runs (102 atoms): 118 to 416 s each on 16 vCPUs (AMD EPYC, Intel Xeon).", "levels of the glass in our DFT code, once with HSE06 and twice with dielectric-dependent PBE0, 6 runs (102 atoms): 356 to 651 s each on 16 vCPUs (AMD EPYC, Intel Xeon).", "melt and quench of the insulator on the channel with PET-MAD, 10 runs (224 atoms): 437 to 1,447 s each on 16 vCPUs (AMD EPYC, Intel Xeon).", "r²SCAN relaxation of the stack in our DFT code, 10 runs (224 atoms): 408 to 988 s each on 16 vCPUs (AMD EPYC, Intel Xeon)."]}